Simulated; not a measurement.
{"formula": "K5U2Cl12", "space_group": "C2/m", "property": "magnetic ground state among collinear orders", "method": {"name": "r²SCAN+U (U = 1 eV on uranium)", "program": "dft", "known_error": "On oxides and halides of Ce and uranium we have tested it on only two measured magnets, which are too few to give its error."}, "notes": ["The moments are spins alone, and a site's is that within a sphere whose radius is about 0.4 of its atom's shortest bond.", "The values with spin–orbit coupling rest on a further run, with no atom moved and the spins started along c. All the others leave it out. A small change in an actinide's spin doesn't show that the coupling matters little.", "The polarisation is averaged over about 0.1 eV.", "The moments on uranium are the spins alone, without the orbital moment, which opposes the spin and is usually as large or larger. The real moments on uranium, and their order, may be quite different, or they may vanish."], "caution": "Some of these results are doubtful; see the notes after them.", "structure": {"cell": {"a": 16.231, "b": 9.832, "c": 7.649, "beta": 116.82}, "sites": [["K", "2a", 0, 0, 0], ["K", "4i", 0.2366, 0, 0.298], ["K", "4i", 0.2883, 0, 0.8433], ["U", "4h", 0, 0.2522, 0.5], ["Cl", "4i", 0.0864, 0, 0.4515], ["Cl", "4i", 0.4204, 0, 0.2812], ["Cl", "8j", 0.127, 0.1831, 0.8801], ["Cl", "8j", 0.1277, 0.3107, 0.3701]], "relaxed_in": "r²SCAN+U (U = 1 eV on uranium)", "starting_structure": "a calculated one from the Alexandria database"}, "values": {"magnetic_order": "ferromagnetic", "kind_of_order_is_decided_in_this_method": false, "net_moment_μB_per_formula_unit": 5.0, "magnetisation_T": 0.11, "site_moments_μB": {"U": 2.32}, "spin_polarisation_at_fermi_level_percent": 100, "whole_band_gap_of_the_insulating_spin_eV": 4.39, "with_spin_orbit": {"sizes_of_spin_moments_μB": {"U": 2.2}, "net_spin_moment_μB_per_formula_unit": 4.77}, "without_it_on_the_same_k_points": {"sizes_of_spin_moments_μB": {"U": 2.32}, "net_spin_moment_μB_per_formula_unit": 5.0}, "list_of_orders": [{"order": "parallel spins", "energy_meV_per_magnetic_atom": 0}, {"order": "spins opposed in none of the U–U pairs at 4.87 Å, none at 4.96 Å, none at 7.65 Å and all at 8.12 Å", "energy_meV_per_magnetic_atom": 0.2}, {"order": "spins opposed in all of the U–U pairs at 4.87 Å, none at 4.96 Å, none at 7.65 Å and half at 8.12 Å", "energy_meV_per_magnetic_atom": 0.4}, {"order": "spins opposed in none of the U–U pairs at 4.87 Å, none at 4.96 Å, all at 7.65 Å and none at 8.12 Å", "energy_meV_per_magnetic_atom": 0.5}]}, "ground_state": {"method": "r²SCAN+U", "program": "dft", "energy_above_hull_meV_per_atom": 45}, "notes_on_the_results": {"notes": ["By their coarse meshes of k-points, the list's energies can be several meV off.", "The magnetic order is undecided, since the lowest states are too close to rank with confidence. One of them has opposed spins and no net moment, and the values are for another.", "No state is clearly lower than this one, of those found from 13 collinear starts. The list's distances and energies, per U, are from rougher runs with fewer k-points, on the structure relaxed from parallel spins. With the full k-points, and relaxed only where that promised a gain, the best other state (spins opposed in all of the pairs at 4.87 Å, none at 4.96 Å, none at 7.65 Å and half at 8.12 Å) lies 0.1 meV per U lower. That is so slight that parallel spins are shown by convention. The list leaves out further states, from +0.6 up.", "The electrons with a U may settle in several states, and this is the lowest that a search found in this cell.", "It is a half-metal, with its gap in the minority spin.", "The crystal comes out as a metal with its U, which suits insulators: a U favours moments, and an order of charges or orbitals that would open a gap can be missed."]}}